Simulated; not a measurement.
{"formula": "ScMnCoGe2", "space_group": "I-4m2", "property": "relaxed structure and formation energy", "method": {"name": "r²SCAN", "program": "dft", "known_error": "On magnetic metals in our tests, it missed measured formation enthalpies by 0.08 eV per atom and volumes by 2% on average. Its competing phases and elements may have used any of our builds. Put on one zero, their energies agreed within 0.13 meV per atom in nine of ten, but about one magnetic run in fifty ended in another state."}, "notes": ["A learned potential took the relaxation's first steps, and DFT finished it. No distortion of lower symmetry was looked for, except any that an order of spins or orbitals brings, so the crystal may be unstable against one.", "The hull is built from a list of measured and predicted phases of these elements, in the same method. Most of those were relaxed by a learned potential and then loosely by DFT, which in a few left the potential's cell as it was.", "In our tests the cohesive energies of 22 transition metals missed by 0.4 eV per atom on average, and a compound carries its elements' errors in proportion.", "The states at the Fermi level are averaged over about 0.1 eV.", "Our list of phases has no other structure of this formula, so none was compared.", "r²SCAN puts the magnetic metals Cr, Fe and Co too low in energy beside many of their compounds, so one that has been made can seem unstable, most of all where that element is among its competing phases. In our tests, the formation energies of CoSb, Co₂P, Zr₂Co, HfCo₂, FeGe, FeSi and Cr₃Si lay about 0.1 to 0.2 eV per atom above measured ones, but those of Pt's alloys with Cr or Fe (CrPt₃, FePt, FePt₃ and Fe₃Pt) lay about as far below.", "r²SCAN can give a metal moments that are too large, or that the real one lacks, and can choose the wrong order."], "values": {"formation_energy_eV_per_atom": -0.454, "energy_above_hull_meV_per_atom": 55, "cohesive_energy_eV_per_atom": 4.4, "band_gap_eV": 0.0, "states_at_fermi_level_per_eV_per_atom": 0.57, "unenhanced_sommerfeld_coefficient_mJ_per_K2_per_mol_of_atoms": 1.34, "density_g_per_cm3": 6.54, "volume_Å3_per_atom": 15.45, "magnetic_order": "ferromagnetic", "kind_of_order_is_decided_in_this_method": true, "net_moment_μB_per_formula_unit": 3.99, "dimensions_of_bonding": 3, "is_polar": false, "nearest_neighbours_Å": {"Co–Ge": 2.4, "Mn–Ge": 2.4, "Sc–Ge": 2.95}, "neighbours": {"Sc": "8 Ge at 2.95 Å, 4 Mn at 3.27 Å and 4 Co at 3.27 Å", "Mn": "4 Ge at 2.40 Å, 4 Co at 2.70 Å and 4 Sc at 3.27 Å [distorted cuboctahedron]", "Co": "4 Ge at 2.40 Å, 4 Mn at 2.70 Å and 4 Sc at 3.27 Å [distorted cuboctahedron]", "Ge": "2 Mn at 2.40 Å, 2 Co at 2.40 Å, 1 Ge at 2.40 Å and 4 Sc at 2.95 Å"}, "shortest_distances_of_other_pairs_Å": {"Sc–Sc": 3.81, "Mn–Mn": 3.81, "Co–Co": 3.81}, "lowest_mixture_of_other_formulas": [{"formula": "Co2MnGe", "space_group": "Fm-3m", "share_of_atoms": 0.4, "formation_energy_eV_per_atom": -0.272, "structure_is_from": "the Materials Project"}, {"formula": "ScMnGe2", "space_group": "Pbam", "share_of_atoms": 0.4, "formation_energy_eV_per_atom": -0.553, "structure_is_from": "the Materials Project"}, {"formula": "ScGe", "space_group": "Cmcm", "share_of_atoms": 0.2, "formation_energy_eV_per_atom": -0.895, "structure_is_from": "the Materials Project"}], "energy_above_that_mixture_meV_per_atom": 55}, "structure": {"cell": {"a": 3.815, "c": 10.616}, "sites": [["Sc", "2a", 0, 0, 0], ["Mn", "2c", 0, 0.5, 0.25], ["Co", "2d", 0, 0.5, 0.75], ["Ge", "4e", 0, 0, 0.3868]], "relaxed_in": "r²SCAN", "before_relaxation": {"source": "a calculated one from the Alexandria database", "space_group": "I-4m2", "cell": {"a": 3.829, "c": 10.566}, "sites": [["Sc", "2a", 0, 0, 0], ["Mn", "2c", 0, 0.5, 0.25], ["Co", "2d", 0, 0.5, 0.75], ["Ge", "4e", 0, 0, 0.3847]]}}, "notes_on_the_results": {"notes": ["The formation energy is relative to hcp Sc (ferromagnetic in r²SCAN, unlike the real metal; the moments lower that metal by about 40 meV per Sc atom), antiferromagnetic δ-Mn (lower in r²SCAN than its usual form), ferromagnetic fcc Co (lower in r²SCAN than its usual form) and diamond Ge."]}, "run_times": {"relaxation_and_ground_state": ["The learned potential PET-OMat, first guess at the structure, which DFT may not use (5 atoms): 9 s on 4 vCPUs (AMD EPYC).", "r²SCAN single point, 9 runs (spin-polarised): from 9 s (5 atoms, 147 k-points) to 2.0 min (10 atoms, 288 k-points, light settings) on 4 vCPUs (Intel Xeon), summing to 7.5 min.", "r²SCAN single point, 6 runs (spin-polarised): from 19 s (10 atoms, 288 k-points, light settings) to 76 s (20 atoms, 576 k-points) on 16 vCPUs, summing to 4.0 min.", "r²SCAN relaxation (5 atoms, 512 k-points, spin-polarised, 6 steps): 52 s on 4 vCPUs (Intel Xeon).", "r²SCAN relaxation, 2 runs (spin-polarised): 47 s (10 atoms, 240 k-points, 10 steps) and 66 s (20 atoms, 144 k-points, 7 steps) on 16 vCPUs (AMD EPYC).", "r²SCAN single point with band energies (5 atoms, 2,304 k-points, bands at 284 k-points, spin-polarised): 20 s on 16 vCPUs (AMD EPYC).", "Together these used 2.2 vCPU-hours."]}}